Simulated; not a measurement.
{"material": "amorphous Hf₀.₆Ge₀.₄O₂ on 4H-SiC", "family": "amorphous insulators on GaN and silicon carbide", "design": {"channel": "4H-SiC", "host": "Hf", "guest": "Ge", "share": 0.4, "nitrogen": 0}, "what": "one periodic stack of amorphous Hf₀.₆Ge₀.₄O₂ and 4H-SiC(0001), with two interfaces", "formula": "Hf20C120Ge13H24O78Si120", "method": "Quenched from the melt with the learned potential PET-MAD, and partly relaxed in r²SCAN with the channel's inner planes held. The barriers use this stack's line-up, HSE06 edges for the channel, and dielectric-dependent PBE0 edges for the vibrating glass. The channel is two mirrored halves, whose backs are capped with hydrogen and face each other across a gap.", "check_against_measurements": {"summary": "Barriers for holes were compared with 18 photoemission values from three groups, mostly of simple oxides on GaN. A change of insulator within one group's values was 0.63 eV off, against 1.03 eV for predicting no change, but among the metal oxides alone it was hardly better than predicting no change. Barriers for electrons failed the same check (1.6 eV off, no better than no change), and oxynitrides, the interface's own dipole and the other properties are unchecked.", "properties": {"barrier for holes": {"bar": "missed, with an error in a change of 0.63 eV, where 0.5 was allowed and predicting no change gives 1.03", "least_change_taken_as_resolved": "0.65 eV"}}, "failed": {"barrier for electrons": "an error in a change of 1.63 eV, against a bar of 0.50 and 1.60 for predicting no change"}}, "known_limit": "Against 12 measured cases on GaN and SiC, ten of this method's conduction edges were within about 0.8 eV, as often high as low. MgO's was about 3 eV too low, and that of an oxide of Al and Ti 1.5 eV too high. So a change in the barrier for electrons between insulators was no better than predicting none.", "caveats": ["By our own rule, a cell is partly crystallised if its cations' strongest Bragg peak is over half a perfect crystal's. Glassy ones have 0.15 to 0.4 of it, and some lie between.", "The hybrid's gaps of these glasses can miss those of real films by about 2 eV either way. Silica's is 9.9 eV against a measured 8.9 (Afanas'ev and Stesmans, 2000), and MgO's barriers on GaN are 2.3 eV for holes and 0.1 for electrons, against a measured 1.2 and 2.8 (Supardan and colleagues, 2019)."], "against_photoemission": "This very pair wasn't compared. In the check's HfO₂ on 4H-SiC, the insulator's conduction edge over the channel's valence edge is 0.23 eV above one group's measured value, and the barrier for holes is 0.57 eV above one group's measured value. This design may miss by another amount.", "quench_ps": 13.8, "partly_crystallised": false, "strongest_bragg_peak_of_the_cations": 0.283, "barriers_ev": {"electrons": 1.072, "holes": 2.03}, "r2scan_gap_at_one_k_point_ev": 2.973, "largest_force_left_ev_angstrom": 0.033, "structure_from_learned_potential": {"lattice_angstrom": [[9.228, 5.328, 0.0], [-9.228, 5.328, 0.0], [0.0, 0.0, 45.423]], "sites_fractional": [["Si", 0.006, 0.502, 0.604], ["Si", 0.1646, 0.8318, 0.6036], ["Si", 0.9999, 0.0007, 0.602], ["Si", 0.1637, 0.3283, 0.6043], ["Si", 0.3382, 0.6745, 0.6011], ["Si", 0.3302, 0.1681, 0.6032], ["Si", 0.4998, 0.505, 0.6026], ["Si", 0.6674, 0.8358, 0.6031], ["Si", 0.5055, 0.0077, 0.6053], ["Si", 0.6648, 0.3344, 0.6032], ["Si", 0.8381, 0.6702, 0.6037], ["Si", 0.8299, 0.1685, 0.6055], ["C", 0.1692, 0.6698, 0.5888], ["C", 0.3341, 0.0012, 0.5912], ["C", 0.1658, 0.1659, 0.5885], ["C", 0.3314, 0.501, 0.59], ["C", 0.5044, 0.8406, 0.589], ["C", 0.4986, 0.3363, 0.5899], ["C", 0.6686, 0.6687, 0.5898], ["C", 0.8334, 0.0033, 0.5903], ["C", 0.6682, 0.1708, 0.5896], ["C", 0.8351, 0.5009, 0.5907], ["C", 0.0014, 0.8353, 0.5889], ["C", 0.9985, 0.3314, 0.5905], ["Si", 0.1669, 0.6673, 0.5476], ["Si", 0.3334, 0.9999, 0.5487], ["Si", 0.1664, 0.1664, 0.5475], ["Si", 0.3325, 0.4997, 0.548], ["Si", 0.501, 0.8353, 0.5478], ["Si", 0.4997, 0.3339, 0.548], ["Si", 0.6671, 0.667, 0.548], ["Si", 0.8332, 0.001, 0.5482], ["Si", 0.6673, 0.1673, 0.5482], ["Si", 0.8337, 0.4999, 0.5485], ["Si", 0.0004, 0.8336, 0.5477], ["Si", 0.9992, 0.3324, 0.5486], ["C", 0.1667, 0.5, 0.5341], ["C", 0.3333, 0.8333, 0.5341], ["C", 0.1667, 1.0, 0.5341], ["C", 0.3333, 0.3333, 0.5341], ["C", 0.5, 0.6667, 0.5341], ["C", 0.5, 0.1667, 0.5341], ["C", 0.6667, 0.5, 0.5341], ["C", 0.8333, 0.8333, 0.5341], ["C", 0.6667, 1.0, 0.5341], ["C", 0.8333, 0.3333, 0.5341], ["C", 0.0, 0.6667, 0.5341], ["C", 0.0, 0.1667, 0.5341], ["Si", 0.1667, 0.5, 0.4924], ["Si", 0.3333, 0.8333, 0.4924], ["Si", 0.1667, 1.0, 0.4924], ["Si", 0.3333, 0.3333, 0.4924], ["Si", 0.5, 0.6667, 0.4924], ["Si", 0.5, 0.1667, 0.4924], ["Si", 0.6667, 0.5, 0.4924], ["Si", 0.8333, 0.8333, 0.4924], ["Si", 0.6667, 1.0, 0.4924], ["Si", 0.8333, 0.3333, 0.4924], ["Si", 0.0, 0.6667, 0.4924], ["Si", 0.0, 0.1667, 0.4924], ["C", 0.1667, 0.6667, 0.4786], ["C", 0.3333, 0.0, 0.4786], ["C", 0.1667, 0.1667, 0.4786], ["C", 0.3333, 0.5, 0.4786], ["C", 0.5, 0.8333, 0.4786], ["C", 0.5, 0.3333, 0.4786], ["C", 0.6667, 0.6667, 0.4786], ["C", 0.8333, 0.0, 0.4786], ["C", 0.6667, 0.1667, 0.4786], ["C", 0.8333, 0.5, 0.4786], ["C", 0.0, 0.8333, 0.4786], ["C", 0.0, 0.3333, 0.4786], ["Si", 0.1667, 0.6667, 0.437], ["Si", 0.3333, 0.0, 0.437], ["Si", 0.1667, 0.1667, 0.437], ["Si", 0.3333, 0.5, 0.437], ["Si", 0.5, 0.8333, 0.437], ["Si", 0.5, 0.3333, 0.437], ["Si", 0.6667, 0.6667, 0.437], ["Si", 0.8333, 0.0, 0.437], ["Si", 0.6667, 0.1667, 0.437], ["Si", 0.8333, 0.5, 0.437], ["Si", 0.0, 0.8333, 0.437], ["Si", 0.0, 0.3333, 0.437], ["C", 1.0, 0.5, 0.4233], ["C", 0.1667, 0.8333, 0.4233], ["C", 0.0, 0.0, 0.4233], ["C", 0.1667, 0.3333, 0.4233], ["C", 0.3333, 0.6667, 0.4233], ["C", 0.3333, 0.1667, 0.4233], ["C", 0.5, 0.5, 0.4233], ["C", 0.6667, 0.8333, 0.4233], ["C", 0.5, 1.0, 0.4233], ["C", 0.6667, 0.3333, 0.4233], ["C", 0.8333, 0.6667, 0.4233], ["C", 0.8333, 0.1667, 0.4233], ["Si", 1.0, 0.5, 0.3816], ["Si", 0.1667, 0.8333, 0.3816], ["Si", 0.0, 0.0, 0.3816], ["Si", 0.1667, 0.3333, 0.3816], ["Si", 0.3333, 0.6667, 0.3816], ["Si", 0.3333, 0.1667, 0.3816], ["Si", 0.5, 0.5, 0.3816], ["Si", 0.6667, 0.8333, 0.3816], ["Si", 0.5, 1.0, 0.3816], ["Si", 0.6667, 0.3333, 0.3816], ["Si", 0.8333, 0.6667, 0.3816], ["Si", 0.8333, 0.1667, 0.3816], ["C", 0.1667, 0.6667, 0.3677], ["C", 0.3333, 0.0, 0.3677], ["C", 0.1667, 0.1667, 0.3677], ["C", 0.3333, 0.5, 0.3677], ["C", 0.5, 0.8333, 0.3677], ["C", 0.5, 0.3333, 0.3677], ["C", 0.6667, 0.6667, 0.3677], ["C", 0.8333, 0.0, 0.3677], ["C", 0.6667, 0.1667, 0.3677], ["C", 0.8333, 0.5, 0.3677], ["C", 0.0, 0.8333, 0.3677], ["C", 0.0, 0.3333, 0.3677], ["H", 0.1667, 0.6667, 0.3441], ["H", 0.3333, 0.0, 0.3441], ["H", 0.1667, 0.1667, 0.3441], ["H", 0.3333, 0.5, 0.3441], ["H", 0.5, 0.8333, 0.3441], ["H", 0.5, 0.3333, 0.3441], ["H", 0.6667, 0.6667, 0.3441], ["H", 0.8333, 0.0, 0.3441], ["H", 0.6667, 0.1667, 0.3441], ["H", 0.8333, 0.5, 0.3441], ["H", 0.0, 0.8333, 0.3441], ["H", 0.0, 0.3333, 0.3441], ["Si", 0.9995, 0.501, 0.9997], ["Si", 0.161, 0.833, 0.0011], ["Si", 0.9916, 0.0055, 0.9968], ["Si", 0.1644, 0.3391, 0.9985], ["Si", 0.331, 0.6709, 0.9984], ["Si", 0.3353, 0.1733, 0.9982], ["Si", 0.4989, 0.5027, 0.0002], ["Si", 0.6669, 0.8364, 0.0011], ["Si", 0.4932, 0.9977, 0.0017], ["Si", 0.6671, 0.3389, 0.0021], ["Si", 0.8309, 0.6677, 0.0008], ["Si", 0.8259, 0.1657, 0.0011], ["C", 0.1649, 0.6676, 0.014], ["C", 0.3286, 0.0025, 0.0135], ["C", 0.1647, 0.1699, 0.011], ["C", 0.3317, 0.5039, 0.0128], ["C", 0.4979, 0.8335, 0.0136], ["C", 0.4986, 0.337, 0.0143], ["C", 0.6649, 0.668, 0.0141], ["C", 0.8305, 0.0021, 0.0147], ["C", 0.6603, 0.1669, 0.0146], ["C", 0.8356, 0.5039, 0.0143], ["C", 0.9962, 0.8384, 0.0127], ["C", 0.997, 0.3339, 0.0132], ["Si", 0.1665, 0.6665, 0.0554], ["Si", 0.3325, 0.0009, 0.0554], ["Si", 0.1661, 0.1671, 0.0542], ["Si", 0.3328, 0.5007, 0.0549], ["Si", 0.4994, 0.833, 0.0555], ["Si", 0.4993, 0.3338, 0.0556], ["Si", 0.6664, 0.6667, 0.0556], ["Si", 0.8334, 0.0003, 0.0557], ["Si", 0.6654, 0.1663, 0.0559], ["Si", 0.8343, 0.501, 0.0557], ["Si", 0.9992, 0.8348, 0.055], ["Si", 1.0, 0.3335, 0.0552], ["C", 0.1667, 0.5, 0.0692], ["C", 0.3333, 0.8333, 0.0692], ["C", 0.1667, 1.0, 0.0692], ["C", 0.3333, 0.3333, 0.0692], ["C", 0.5, 0.6667, 0.0692], ["C", 0.5, 0.1667, 0.0692], ["C", 0.6667, 0.5, 0.0692], ["C", 0.8333, 0.8333, 0.0692], ["C", 0.6667, 1.0, 0.0692], ["C", 0.8333, 0.3333, 0.0692], ["C", 0.0, 0.6667, 0.0692], ["C", 0.0, 0.1667, 0.0692], ["Si", 0.1667, 0.5, 0.1109], ["Si", 0.3333, 0.8333, 0.1109], ["Si", 0.1667, 1.0, 0.1109], ["Si", 0.3333, 0.3333, 0.1109], ["Si", 0.5, 0.6667, 0.1109], ["Si", 0.5, 0.1667, 0.1109], ["Si", 0.6667, 0.5, 0.1109], ["Si", 0.8333, 0.8333, 0.1109], ["Si", 0.6667, 1.0, 0.1109], ["Si", 0.8333, 0.3333, 0.1109], ["Si", 0.0, 0.6667, 0.1109], ["Si", 0.0, 0.1667, 0.1109], ["C", 0.1667, 0.6667, 0.1247], ["C", 0.3333, 0.0, 0.1247], ["C", 0.1667, 0.1667, 0.1247], ["C", 0.3333, 0.5, 0.1247], ["C", 0.5, 0.8333, 0.1247], ["C", 0.5, 0.3333, 0.1247], ["C", 0.6667, 0.6667, 0.1247], ["C", 0.8333, 0.0, 0.1247], ["C", 0.6667, 0.1667, 0.1247], ["C", 0.8333, 0.5, 0.1247], ["C", 0.0, 0.8333, 0.1247], ["C", 0.0, 0.3333, 0.1247], ["Si", 0.1667, 0.6667, 0.1663], ["Si", 0.3333, 0.0, 0.1663], ["Si", 0.1667, 0.1667, 0.1663], ["Si", 0.3333, 0.5, 0.1663], ["Si", 0.5, 0.8333, 0.1663], ["Si", 0.5, 0.3333, 0.1663], ["Si", 0.6667, 0.6667, 0.1663], ["Si", 0.8333, 0.0, 0.1663], ["Si", 0.6667, 0.1667, 0.1663], ["Si", 0.8333, 0.5, 0.1663], ["Si", 0.0, 0.8333, 0.1663], ["Si", 0.0, 0.3333, 0.1663], ["C", 1.0, 0.5, 0.18], ["C", 0.1667, 0.8333, 0.18], ["C", 0.0, 0.0, 0.18], ["C", 0.1667, 0.3333, 0.18], ["C", 0.3333, 0.6667, 0.18], ["C", 0.3333, 0.1667, 0.18], ["C", 0.5, 0.5, 0.18], ["C", 0.6667, 0.8333, 0.18], ["C", 0.5, 1.0, 0.18], ["C", 0.6667, 0.3333, 0.18], ["C", 0.8333, 0.6667, 0.18], ["C", 0.8333, 0.1667, 0.18], ["Si", 1.0, 0.5, 0.2217], ["Si", 0.1667, 0.8333, 0.2217], ["Si", 0.0, 0.0, 0.2217], ["Si", 0.1667, 0.3333, 0.2217], ["Si", 0.3333, 0.6667, 0.2217], ["Si", 0.3333, 0.1667, 0.2217], ["Si", 0.5, 0.5, 0.2217], ["Si", 0.6667, 0.8333, 0.2217], ["Si", 0.5, 1.0, 0.2217], ["Si", 0.6667, 0.3333, 0.2217], ["Si", 0.8333, 0.6667, 0.2217], ["Si", 0.8333, 0.1667, 0.2217], ["C", 0.1667, 0.6667, 0.2356], ["C", 0.3333, 0.0, 0.2356], ["C", 0.1667, 0.1667, 0.2356], ["C", 0.3333, 0.5, 0.2356], ["C", 0.5, 0.8333, 0.2356], ["C", 0.5, 0.3333, 0.2356], ["C", 0.6667, 0.6667, 0.2356], ["C", 0.8333, 0.0, 0.2356], ["C", 0.6667, 0.1667, 0.2356], ["C", 0.8333, 0.5, 0.2356], ["C", 0.0, 0.8333, 0.2356], ["C", 0.0, 0.3333, 0.2356], ["H", 0.1667, 0.6667, 0.2592], ["H", 0.3333, 0.0, 0.2592], ["H", 0.1667, 0.1667, 0.2592], ["H", 0.3333, 0.5, 0.2592], ["H", 0.5, 0.8333, 0.2592], ["H", 0.5, 0.3333, 0.2592], ["H", 0.6667, 0.6667, 0.2592], ["H", 0.8333, 0.0, 0.2592], ["H", 0.6667, 0.1667, 0.2592], ["H", 0.8333, 0.5, 0.2592], ["H", 0.0, 0.8333, 0.2592], ["H", 0.0, 0.3333, 0.2592], ["O", 0.3679, 0.0324, 0.7445], ["Hf", 0.4766, 0.1274, 0.7809], ["O", 0.8074, 0.1556, 0.6424], ["Hf", 0.7132, 0.6932, 0.7159], ["O", 0.3114, 0.8201, 0.6918], ["Hf", 0.1817, 0.6355, 0.6697], ["O", 0.3339, 0.3531, 0.8346], ["O", 0.0117, 0.1494, 0.685], ["O", 0.6739, 0.344, 0.9664], ["O", 0.5297, 0.5423, 0.9075], ["O", 0.5846, 0.5069, 0.6959], ["O", 0.0092, 0.6643, 0.687], ["Hf", 0.5647, 0.176, 0.9417], ["O", 0.3049, 0.1104, 0.8029], ["O", 0.321, 0.1805, 0.6394], ["O", 0.3134, 0.5466, 0.6795], ["Hf", 0.3663, 0.3591, 0.9288], ["Hf", 0.3249, 0.9977, 0.7026], ["O", 0.6506, 0.836, 0.9112], ["O", 0.9038, 0.4303, 0.7464], ["O", 0.325, 0.6833, 0.9622], ["O", 0.6233, 0.6629, 0.7552], ["O", 0.9637, 0.0131, 0.9614], ["O", 0.6997, 0.1343, 0.7525], ["O", 0.4036, 0.6438, 0.7937], ["O", 0.6735, 0.0511, 0.6919], ["O", 0.0846, 0.1174, 0.851], ["O", 0.2882, 0.0686, 0.863], ["Ge", 0.9618, 0.404, 0.829], ["O", 0.4279, 0.9985, 0.9075], ["O", 0.4951, 0.838, 0.745], ["O", 0.4995, 0.5155, 0.64], ["O", 0.4993, 0.1684, 0.6854], ["O", 0.4887, 0.2663, 0.912], ["Ge", 0.6547, 0.9838, 0.7308], ["O", 0.8544, 0.6831, 0.6392], ["O", 0.4083, 0.6475, 0.8562], ["O", 0.1723, 0.36, 0.9618], ["O", 0.6744, 0.8364, 0.9647], ["O", 0.1478, 0.9806, 0.681], ["Ge", 0.8633, 0.6553, 0.8407], ["O", 0.8696, 0.7827, 0.9132], ["O", 0.6615, 0.83, 0.6392], ["O", 0.1143, 0.4345, 0.8546], ["O", 0.2103, 0.1937, 0.9043], ["O", 0.0356, 0.5116, 0.6386], ["Hf", 0.495, 0.3473, 0.67], ["O", 0.7656, 0.3504, 0.6878], ["Hf", 0.9145, 0.2638, 0.7692], ["Hf", 0.1843, 0.3746, 0.711], ["Hf", 0.8077, 0.023, 0.9344], ["O", 0.4735, 0.9863, 0.9647], ["O", 0.1413, 0.8643, 0.9122], ["Hf", 0.7997, 0.3345, 0.8876], ["O", 0.3617, 0.194, 0.9623], ["O", 0.706, 0.1607, 0.9155], ["O", 0.5717, 0.066, 0.8115], ["Ge", 0.7259, 0.0726, 0.8264], ["O", 0.0047, 0.5031, 0.963], ["O", 0.1593, 0.3021, 0.6394], ["O", 0.7005, 0.6369, 0.8529], ["O", 0.5932, 0.7603, 0.6897], ["Ge", 0.482, 0.6605, 0.6608], ["O", 0.8609, 0.6434, 0.8026], ["O", 0.9351, 0.0666, 0.8991], ["O", 0.803, 0.1534, 0.9658], ["O", 0.326, 0.5153, 0.7384], ["O", 0.8519, 0.2344, 0.8508], ["Hf", 0.6699, 0.6806, 0.9354], ["O", 0.8243, 0.6606, 0.9643], ["Ge", 0.6621, 0.1801, 0.6652], ["O", 0.9999, 0.9982, 0.6388], ["O", 0.0662, 0.4743, 0.7003], ["Ge", 0.9022, 0.4892, 0.7087], ["Ge", 0.4588, 0.6632, 0.7576], ["O", 0.1522, 0.8196, 0.9649], ["Hf", 0.0548, 0.9606, 0.8876], ["O", 0.9779, 0.3387, 0.9111], ["Ge", 0.122, 0.4696, 0.9358], ["Hf", 0.9692, 0.6756, 0.9311], ["Hf", 0.8115, 0.978, 0.6754], ["Ge", 0.9991, 0.8002, 0.6644], ["O", 0.6849, 0.9249, 0.8487], ["O", 0.8214, 0.5887, 0.73], ["O", 0.9024, 0.5093, 0.8519], ["Hf", 0.0916, 0.2731, 0.8838], ["O", 0.6401, 0.3193, 0.6394], ["O", 0.2453, 0.445, 0.9111], ["O", 0.8709, 0.825, 0.6854], ["O", 0.8255, 0.5003, 0.9107], ["O", 0.5228, 0.0287, 0.6408], ["O", 0.1478, 0.8104, 0.6398], ["Ge", 0.1516, 0.1513, 0.6621], ["Hf", 0.2974, 0.8315, 0.9345], ["O", 0.9963, 0.8185, 0.8553], ["O", 0.3593, 0.6968, 0.6373], ["Hf", 0.2918, 0.5094, 0.8253], ["O", 0.6089, 0.2343, 0.8643], ["O", 0.8558, 0.1087, 0.7998], ["Hf", 0.7802, 0.4902, 0.7722], ["O", 0.505, 0.5095, 0.9636], ["O", 0.2935, 0.2732, 0.6891], ["O", 0.0536, 0.259, 0.743], ["O", 0.8299, 0.3652, 0.7999], ["Ge", 0.251, 0.1642, 0.8336], ["O", 0.7852, 0.9346, 0.7225], ["Hf", 0.6048, 0.7392, 0.8694], ["O", 0.0888, 0.4226, 0.8006], ["O", 0.1465, 0.6352, 0.9187], ["O", 0.5802, 0.3344, 0.7732], ["Ge", 0.4487, 0.1366, 0.8826]]}, "structure_after_r2scan": {"lattice_angstrom": [[9.228, 5.328, 0.0], [-9.228, 5.328, 0.0], [0.0, 0.0, 45.423]], "sites_fractional": [["Si", 0.0076, 0.4992, 0.6039], ["Si", 0.166, 0.829, 0.6032], ["Si", 0.0005, 0.9977, 0.6018], ["Si", 0.1648, 0.3256, 0.6044], ["Si", 0.3392, 0.6714, 0.601], ["Si", 0.3309, 0.1648, 0.6027], ["Si", 0.501, 0.5018, 0.6023], ["Si", 0.6678, 0.8326, 0.603], ["Si", 0.5061, 0.0047, 0.6049], ["Si", 0.6665, 0.3319, 0.6031], ["Si", 0.8393, 0.6677, 0.6036], ["Si", 0.8309, 0.1653, 0.6052], ["C", 0.1704, 0.6672, 0.5887], ["C", 0.3349, 0.9986, 0.5909], ["C", 0.1663, 0.1634, 0.5884], ["C", 0.3323, 0.4984, 0.59], ["C", 0.505, 0.8378, 0.5889], ["C", 0.4998, 0.3337, 0.5899], ["C", 0.6696, 0.6662, 0.5897], ["C", 0.8339, 0.0003, 0.5903], ["C", 0.6692, 0.1683, 0.5894], ["C", 0.8363, 0.4988, 0.5907], ["C", 0.0023, 0.833, 0.5888], ["C", 0.9996, 0.3289, 0.5905], ["Si", 0.1673, 0.6669, 0.5476], ["Si", 0.3335, 0.9994, 0.5485], ["Si", 0.1663, 0.1659, 0.5475], ["Si", 0.3325, 0.4991, 0.548], ["Si", 0.5012, 0.8349, 0.5478], ["Si", 0.4999, 0.3335, 0.5479], ["Si", 0.6673, 0.6666, 0.548], ["Si", 0.8332, 0.0005, 0.5482], ["Si", 0.6675, 0.167, 0.5481], ["Si", 0.8339, 0.4995, 0.5485], ["Si", 0.0006, 0.8333, 0.5477], ["Si", 0.9993, 0.3319, 0.5486], ["C", 0.1667, 0.5, 0.5341], ["C", 0.3333, 0.8333, 0.5341], ["C", 0.1667, 1.0, 0.5341], ["C", 0.3333, 0.3333, 0.5341], ["C", 0.5, 0.6667, 0.5341], ["C", 0.5, 0.1667, 0.5341], ["C", 0.6667, 0.5, 0.5341], ["C", 0.8333, 0.8333, 0.5341], ["C", 0.6667, 1.0, 0.5341], ["C", 0.8333, 0.3333, 0.5341], ["C", 0.0, 0.6667, 0.5341], ["C", 0.0, 0.1667, 0.5341], ["Si", 0.1667, 0.5, 0.4924], ["Si", 0.3333, 0.8333, 0.4924], ["Si", 0.1667, 1.0, 0.4924], ["Si", 0.3333, 0.3333, 0.4924], ["Si", 0.5, 0.6667, 0.4924], ["Si", 0.5, 0.1667, 0.4924], ["Si", 0.6667, 0.5, 0.4924], ["Si", 0.8333, 0.8333, 0.4924], ["Si", 0.6667, 1.0, 0.4924], ["Si", 0.8333, 0.3333, 0.4924], ["Si", 0.0, 0.6667, 0.4924], ["Si", 0.0, 0.1667, 0.4924], ["C", 0.1667, 0.6667, 0.4786], ["C", 0.3333, 0.0, 0.4786], ["C", 0.1667, 0.1667, 0.4786], ["C", 0.3333, 0.5, 0.4786], ["C", 0.5, 0.8333, 0.4786], ["C", 0.5, 0.3333, 0.4786], ["C", 0.6667, 0.6667, 0.4786], ["C", 0.8333, 0.0, 0.4786], ["C", 0.6667, 0.1667, 0.4786], ["C", 0.8333, 0.5, 0.4786], ["C", 0.0, 0.8333, 0.4786], ["C", 0.0, 0.3333, 0.4786], ["Si", 0.1667, 0.6667, 0.437], ["Si", 0.3333, 0.0, 0.437], ["Si", 0.1667, 0.1667, 0.437], ["Si", 0.3333, 0.5, 0.437], ["Si", 0.5, 0.8333, 0.437], ["Si", 0.5, 0.3333, 0.437], ["Si", 0.6667, 0.6667, 0.437], ["Si", 0.8333, 0.0, 0.437], ["Si", 0.6667, 0.1667, 0.437], ["Si", 0.8333, 0.5, 0.437], ["Si", 0.0, 0.8333, 0.437], ["Si", 0.0, 0.3333, 0.437], ["C", 1.0, 0.5, 0.4233], ["C", 0.1667, 0.8333, 0.4233], ["C", 0.0, 0.0, 0.4233], ["C", 0.1667, 0.3333, 0.4233], ["C", 0.3333, 0.6667, 0.4233], ["C", 0.3333, 0.1667, 0.4233], ["C", 0.5, 0.5, 0.4233], ["C", 0.6667, 0.8333, 0.4233], ["C", 0.5, 1.0, 0.4233], ["C", 0.6667, 0.3333, 0.4233], ["C", 0.8333, 0.6667, 0.4233], ["C", 0.8333, 0.1667, 0.4233], ["Si", 1.0, 0.5, 0.3816], ["Si", 0.1667, 0.8333, 0.3816], ["Si", 0.0, 0.0, 0.3816], ["Si", 0.1667, 0.3333, 0.3816], ["Si", 0.3333, 0.6667, 0.3816], ["Si", 0.3333, 0.1667, 0.3816], ["Si", 0.5, 0.5, 0.3816], ["Si", 0.6667, 0.8333, 0.3816], ["Si", 0.5, 1.0, 0.3816], ["Si", 0.6667, 0.3333, 0.3816], ["Si", 0.8333, 0.6667, 0.3816], ["Si", 0.8333, 0.1667, 0.3816], ["C", 0.1667, 0.6667, 0.3677], ["C", 0.3333, 0.0, 0.3677], ["C", 0.1667, 0.1667, 0.3677], ["C", 0.3333, 0.5, 0.3677], ["C", 0.5, 0.8333, 0.3677], ["C", 0.5, 0.3333, 0.3677], ["C", 0.6667, 0.6667, 0.3677], ["C", 0.8333, 0.0, 0.3677], ["C", 0.6667, 0.1667, 0.3677], ["C", 0.8333, 0.5, 0.3677], ["C", 0.0, 0.8333, 0.3677], ["C", 0.0, 0.3333, 0.3677], ["H", 0.1667, 0.6667, 0.3441], ["H", 0.3333, 0.0, 0.3441], ["H", 0.1667, 0.1667, 0.3441], ["H", 0.3333, 0.5, 0.3441], ["H", 0.5, 0.8333, 0.3441], ["H", 0.5, 0.3333, 0.3441], ["H", 0.6667, 0.6667, 0.3441], ["H", 0.8333, 0.0, 0.3441], ["H", 0.6667, 0.1667, 0.3441], ["H", 0.8333, 0.5, 0.3441], ["H", 0.0, 0.8333, 0.3441], ["H", 0.0, 0.3333, 0.3441], ["Si", 0.9998, 0.4981, 0.9993], ["Si", 0.1629, 0.8303, 0.0008], ["Si", 0.9943, 0.0037, 0.9976], ["Si", 0.1633, 0.3357, 0.9995], ["Si", 0.333, 0.668, 0.9993], ["Si", 0.3328, 0.173, 0.9987], ["Si", 0.5001, 0.5006, 0.9999], ["Si", 0.6683, 0.8341, 0.0004], ["Si", 0.4932, 0.9959, 0.0023], ["Si", 0.6653, 0.3348, 0.0015], ["Si", 0.8335, 0.6644, 0.0007], ["Si", 0.8245, 0.1619, 0.0007], ["C", 0.1655, 0.6649, 0.0141], ["C", 0.3285, 0.0011, 0.0134], ["C", 0.1636, 0.1679, 0.0123], ["C", 0.3326, 0.501, 0.013], ["C", 0.4999, 0.8323, 0.0139], ["C", 0.4991, 0.3353, 0.0143], ["C", 0.6669, 0.6664, 0.0137], ["C", 0.831, 0.0002, 0.0144], ["C", 0.6608, 0.1648, 0.0147], ["C", 0.8348, 0.4999, 0.014], ["C", 0.9979, 0.8358, 0.0126], ["C", 0.9949, 0.3304, 0.0132], ["Si", 0.1663, 0.6658, 0.0554], ["Si", 0.3321, 0.0006, 0.0553], ["Si", 0.1658, 0.1667, 0.0546], ["Si", 0.3332, 0.5001, 0.055], ["Si", 0.5001, 0.8328, 0.0555], ["Si", 0.4995, 0.3337, 0.0555], ["Si", 0.6667, 0.6664, 0.0554], ["Si", 0.8332, 0.0001, 0.0555], ["Si", 0.6656, 0.1661, 0.0559], ["Si", 0.8341, 0.5001, 0.0555], ["Si", 0.9996, 0.8343, 0.0549], ["Si", 0.999, 0.3327, 0.0551], ["C", 0.1667, 0.5, 0.0692], ["C", 0.3333, 0.8333, 0.0692], ["C", 0.1667, 1.0, 0.0692], ["C", 0.3333, 0.3333, 0.0692], ["C", 0.5, 0.6667, 0.0692], ["C", 0.5, 0.1667, 0.0692], ["C", 0.6667, 0.5, 0.0692], ["C", 0.8333, 0.8333, 0.0692], ["C", 0.6667, 1.0, 0.0692], ["C", 0.8333, 0.3333, 0.0692], ["C", 0.0, 0.6667, 0.0692], ["C", 0.0, 0.1667, 0.0692], ["Si", 0.1667, 0.5, 0.1109], ["Si", 0.3333, 0.8333, 0.1109], ["Si", 0.1667, 1.0, 0.1109], ["Si", 0.3333, 0.3333, 0.1109], ["Si", 0.5, 0.6667, 0.1109], ["Si", 0.5, 0.1667, 0.1109], ["Si", 0.6667, 0.5, 0.1109], ["Si", 0.8333, 0.8333, 0.1109], ["Si", 0.6667, 1.0, 0.1109], ["Si", 0.8333, 0.3333, 0.1109], ["Si", 0.0, 0.6667, 0.1109], ["Si", 0.0, 0.1667, 0.1109], ["C", 0.1667, 0.6667, 0.1247], ["C", 0.3333, 0.0, 0.1247], ["C", 0.1667, 0.1667, 0.1247], ["C", 0.3333, 0.5, 0.1247], ["C", 0.5, 0.8333, 0.1247], ["C", 0.5, 0.3333, 0.1247], ["C", 0.6667, 0.6667, 0.1247], ["C", 0.8333, 0.0, 0.1247], ["C", 0.6667, 0.1667, 0.1247], ["C", 0.8333, 0.5, 0.1247], ["C", 0.0, 0.8333, 0.1247], ["C", 0.0, 0.3333, 0.1247], ["Si", 0.1667, 0.6667, 0.1663], ["Si", 0.3333, 0.0, 0.1663], ["Si", 0.1667, 0.1667, 0.1663], ["Si", 0.3333, 0.5, 0.1663], ["Si", 0.5, 0.8333, 0.1663], ["Si", 0.5, 0.3333, 0.1663], ["Si", 0.6667, 0.6667, 0.1663], ["Si", 0.8333, 0.0, 0.1663], ["Si", 0.6667, 0.1667, 0.1663], ["Si", 0.8333, 0.5, 0.1663], ["Si", 0.0, 0.8333, 0.1663], ["Si", 0.0, 0.3333, 0.1663], ["C", 1.0, 0.5, 0.18], ["C", 0.1667, 0.8333, 0.18], ["C", 0.0, 0.0, 0.18], ["C", 0.1667, 0.3333, 0.18], ["C", 0.3333, 0.6667, 0.18], ["C", 0.3333, 0.1667, 0.18], ["C", 0.5, 0.5, 0.18], ["C", 0.6667, 0.8333, 0.18], ["C", 0.5, 1.0, 0.18], ["C", 0.6667, 0.3333, 0.18], ["C", 0.8333, 0.6667, 0.18], ["C", 0.8333, 0.1667, 0.18], ["Si", 1.0, 0.5, 0.2217], ["Si", 0.1667, 0.8333, 0.2217], ["Si", 0.0, 0.0, 0.2217], ["Si", 0.1667, 0.3333, 0.2217], ["Si", 0.3333, 0.6667, 0.2217], ["Si", 0.3333, 0.1667, 0.2217], ["Si", 0.5, 0.5, 0.2217], ["Si", 0.6667, 0.8333, 0.2217], ["Si", 0.5, 1.0, 0.2217], ["Si", 0.6667, 0.3333, 0.2217], ["Si", 0.8333, 0.6667, 0.2217], ["Si", 0.8333, 0.1667, 0.2217], ["C", 0.1667, 0.6667, 0.2356], ["C", 0.3333, 0.0, 0.2356], ["C", 0.1667, 0.1667, 0.2356], ["C", 0.3333, 0.5, 0.2356], ["C", 0.5, 0.8333, 0.2356], ["C", 0.5, 0.3333, 0.2356], ["C", 0.6667, 0.6667, 0.2356], ["C", 0.8333, 0.0, 0.2356], ["C", 0.6667, 0.1667, 0.2356], ["C", 0.8333, 0.5, 0.2356], ["C", 0.0, 0.8333, 0.2356], ["C", 0.0, 0.3333, 0.2356], ["H", 0.1667, 0.6667, 0.2592], ["H", 0.3333, 0.0, 0.2592], ["H", 0.1667, 0.1667, 0.2592], ["H", 0.3333, 0.5, 0.2592], ["H", 0.5, 0.8333, 0.2592], ["H", 0.5, 0.3333, 0.2592], ["H", 0.6667, 0.6667, 0.2592], ["H", 0.8333, 0.0, 0.2592], ["H", 0.6667, 0.1667, 0.2592], ["H", 0.8333, 0.5, 0.2592], ["H", 0.0, 0.8333, 0.2592], ["H", 0.0, 0.3333, 0.2592], ["O", 0.384, 0.0204, 0.7436], ["Hf", 0.4995, 0.103, 0.7801], ["O", 0.8084, 0.1489, 0.6421], ["Hf", 0.722, 0.679, 0.7156], ["O", 0.3179, 0.8162, 0.6909], ["Hf", 0.1872, 0.6304, 0.6692], ["O", 0.3564, 0.3277, 0.8316], ["O", 0.0147, 0.1415, 0.6848], ["O", 0.6677, 0.3307, 0.9659], ["O", 0.56, 0.5339, 0.907], ["O", 0.5956, 0.4939, 0.6955], ["O", 0.0125, 0.6539, 0.6865], ["Hf", 0.6147, 0.1601, 0.9417], ["O", 0.3251, 0.0777, 0.8031], ["O", 0.3218, 0.1737, 0.639], ["O", 0.3198, 0.5419, 0.6793], ["Hf", 0.3935, 0.3427, 0.9291], ["Hf", 0.3306, 0.9919, 0.7022], ["O", 0.6766, 0.8265, 0.9098], ["O", 0.9069, 0.4025, 0.7452], ["O", 0.3346, 0.6791, 0.9632], ["O", 0.6309, 0.6501, 0.7546], ["O", 0.9713, 0.0118, 0.9621], ["O", 0.6981, 0.111, 0.7532], ["O", 0.4104, 0.6251, 0.7931], ["O", 0.6719, 0.0354, 0.6914], ["O", 0.1103, 0.0978, 0.851], ["O", 0.3141, 0.049, 0.8635], ["Ge", 0.9813, 0.3758, 0.8275], ["O", 0.4573, 0.9836, 0.9087], ["O", 0.4948, 0.8191, 0.7447], ["O", 0.5024, 0.5102, 0.6398], ["O", 0.5048, 0.1628, 0.6851], ["O", 0.5145, 0.2447, 0.9149], ["Ge", 0.6519, 0.9649, 0.7297], ["O", 0.8569, 0.6803, 0.6391], ["O", 0.4333, 0.6134, 0.8553], ["O", 0.1627, 0.3498, 0.9633], ["O", 0.681, 0.8334, 0.9641], ["O", 0.1528, 0.9741, 0.6806], ["Ge", 0.889, 0.6345, 0.8395], ["O", 0.887, 0.7669, 0.9126], ["O", 0.661, 0.8235, 0.6394], ["O", 0.1358, 0.4097, 0.8535], ["O", 0.244, 0.1842, 0.9026], ["O", 0.04, 0.507, 0.6385], ["Hf", 0.4976, 0.3394, 0.6688], ["O", 0.7786, 0.3333, 0.687], ["Hf", 0.9229, 0.238, 0.7681], ["Hf", 0.1908, 0.3655, 0.71], ["Hf", 0.8253, 0.0148, 0.9325], ["O", 0.4778, 0.9849, 0.9654], ["O", 0.1598, 0.8489, 0.9116], ["Hf", 0.8256, 0.323, 0.8849], ["O", 0.3446, 0.1981, 0.9633], ["O", 0.7384, 0.1385, 0.9117], ["O", 0.5892, 0.0403, 0.8126], ["Ge", 0.743, 0.042, 0.8259], ["O", 0.007, 0.4984, 0.9627], ["O", 0.1623, 0.2976, 0.6395], ["O", 0.7241, 0.6082, 0.8521], ["O", 0.6002, 0.7447, 0.6899], ["Ge", 0.4873, 0.6561, 0.6602], ["O", 0.8869, 0.6243, 0.8015], ["O", 0.9638, 0.0547, 0.8993], ["O", 0.7913, 0.1416, 0.9648], ["O", 0.3351, 0.4983, 0.7378], ["O", 0.869, 0.2092, 0.8493], ["Hf", 0.6849, 0.6744, 0.9363], ["O", 0.8347, 0.6537, 0.9641], ["Ge", 0.6651, 0.1701, 0.6647], ["O", 0.0008, 0.9942, 0.6387], ["O", 0.0762, 0.47, 0.7004], ["Ge", 0.9083, 0.4742, 0.7083], ["Ge", 0.4653, 0.647, 0.7569], ["O", 0.1597, 0.8138, 0.9646], ["Hf", 0.0727, 0.9402, 0.8867], ["O", 0.0005, 0.3262, 0.9104], ["Ge", 0.137, 0.4572, 0.9356], ["Hf", 0.9824, 0.6579, 0.9314], ["Hf", 0.8163, 0.9683, 0.6754], ["Ge", 0.0041, 0.7919, 0.6643], ["O", 0.7087, 0.8946, 0.8477], ["O", 0.829, 0.5699, 0.7302], ["O", 0.9301, 0.4894, 0.8506], ["Hf", 0.1198, 0.2582, 0.8845], ["O", 0.6437, 0.3148, 0.6393], ["O", 0.2666, 0.4283, 0.9132], ["O", 0.8789, 0.8183, 0.686], ["O", 0.8461, 0.48, 0.9102], ["O", 0.5244, 0.0233, 0.6405], ["O", 0.1501, 0.8048, 0.6394], ["Ge", 0.154, 0.1444, 0.6615], ["Hf", 0.3111, 0.8239, 0.9355], ["O", 0.0194, 0.7966, 0.8549], ["O", 0.362, 0.692, 0.6373], ["Hf", 0.3111, 0.4824, 0.8241], ["O", 0.6296, 0.2246, 0.8654], ["O", 0.8681, 0.0808, 0.7979], ["Hf", 0.7939, 0.4675, 0.7721], ["O", 0.512, 0.5083, 0.9634], ["O", 0.2977, 0.2653, 0.6886], ["O", 0.0654, 0.2428, 0.7418], ["O", 0.8485, 0.3435, 0.7992], ["Ge", 0.2751, 0.1391, 0.8331], ["O", 0.7891, 0.9243, 0.7224], ["Hf", 0.6278, 0.7084, 0.8695], ["O", 0.1041, 0.39, 0.7992], ["O", 0.1632, 0.6227, 0.9193], ["O", 0.5954, 0.3116, 0.7749], ["Ge", 0.4713, 0.1211, 0.8843]]}, "definitions": "The barrier for holes is the channel's valence edge less the insulator's, and that for electrons is the insulator's conduction edge less the channel's. By our own rule, the glass's valence edge passes over one filled level for every 20 anions, which in oxides usually puts it 0.2 to 0.7 eV under the highest, and with nitrogen can put it further. Its conduction edge passes over up to as many empty levels that are spread over fewer than ten atoms.", "run_times": ["r²SCAN and HSE06 on the channel's crystal (8 atoms): 8 s on 16 vCPUs (Intel Xeon).", "melt, quench and vibrations of the glass with PET-MAD, 6 runs (105 atoms): 2,201 to 2,334 s each on 4 vCPUs (AMD EPYC).", "r²SCAN relaxation of the glass in the DFT code, 6 runs (105 atoms): 218 to 777 s each on 16 vCPUs (AMD EPYC, Intel Xeon).", "levels of the glass in the DFT code, once with HSE06 and twice with dielectric-dependent PBE0, 6 runs (105 atoms): 454 to 1,635 s each on 16 vCPUs (AMD EPYC, Intel Xeon).", "melt and quench of the insulator on the channel with PET-MAD, 10 runs (279 atoms): 1,330 to 20,921 s each on 16 vCPUs (AMD EPYC).", "r²SCAN relaxation of the stack in the DFT code, 10 runs (375 atoms): 250 to 1,006 s each on 16 vCPUs (AMD EPYC, Intel Xeon)."]}